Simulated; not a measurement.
{"formula": "Li3CaCuN2", "space_group": "Imma", "property": "relaxed structure and formation energy", "method": {"name": "r²SCAN", "program": "dft", "known_error": "On compounds other than oxides and halides in our tests, it missed measured formation enthalpies by 0.06 eV per atom and volumes by 1.6% on average. Its competing phases and elements may have used any of our builds. Put on one zero, their energies agreed within 0.13 meV per atom in nine of ten, but about one magnetic run in fifty ended in another state."}, "notes": ["A learned potential took the relaxation's first steps, and DFT finished it. No distortion of lower symmetry was looked for, except any that an order of spins or orbitals brings, so the crystal may be unstable against one.", "The hull is built from a list of measured and predicted phases of these elements, in the same method. Most of those were relaxed by a learned potential and then loosely by DFT, which in a few left the potential's cell as it was.", "In our tests the cohesive energies of 22 transition metals missed by 0.4 eV per atom on average, and a compound carries its elements' errors in proportion.", "A label such as Li1 counts that element's sites, in the structure's order.", "The formation energy is relative to bcc Li, fcc Ca, fcc Cu and N₂ molecules.", "Our list of phases has no other structure of this formula, so none was compared."], "caution": "Some of these results are doubtful; see the notes after them.", "values": {"formation_energy_eV_per_atom": -0.542, "energy_above_hull_meV_per_atom": 28, "cohesive_energy_eV_per_atom": 3.44, "band_gap_eV": 0.31, "gap_is_direct": false, "least_direct_gap_eV": 0.45, "density_g_per_cm3": 2.84, "volume_Å3_per_atom": 12.72, "magnetic_order": "none", "dimensions_of_bonding": 3, "is_polar": false, "nearest_neighbours_Å": {"Cu–N": 1.81, "Li–N": 1.9, "Ca–N": 2.47}, "neighbours": {"Li1": "3 N (2 at 2.14 and 1 at 2.15 Å) [LiN₃ trigonal plane]", "Li2": "3 N (2 at 2.06 and 1 at 2.12 Å) [LiN₃ trigonal plane]", "Li3": "2 N at 1.90 Å (178° apart)", "Ca": "4 N (2 at 2.47 and 2 at 2.54 Å) [CaN₄ tetrahedron, angles 94 to 117°]", "Cu": "2 N at 1.81 Å (174° apart)", "N1": "5 Li (2 at 1.90, 2 at 2.06 and 1 at 2.12 Å) and 2 Ca at 2.47 Å [distorted NLi₅Ca₂ pentagonal bipyramid]", "N2": "2 Cu at 1.81 Å (174° apart), 3 Li (2 at 2.14 and 1 at 2.15 Å) and 2 Ca at 2.54 Å [distorted NCu₂Li₃Ca₂ pentagonal bipyramid]"}, "shortest_distances_of_other_pairs_Å": {"Li–Li": 2.14, "Li–Ca": 2.65, "Li–Cu": 2.75, "Ca–Cu": 3.17, "Cu–Cu": 3.53, "Ca–Ca": 3.62}, "lowest_mixture_of_other_formulas": [{"formula": "Li5CuN2", "space_group": "Immm", "share_of_atoms": 0.571, "formation_energy_eV_per_atom": -0.428, "structure_is_from": "our own calculations"}, {"formula": "LiCa2CuN2", "space_group": "P4_2/mnm", "share_of_atoms": 0.429, "formation_energy_eV_per_atom": -0.76, "structure_is_from": "the Materials Project"}], "energy_above_that_mixture_meV_per_atom": 28}, "structure": {"cell": {"a": 3.623, "b": 3.79, "c": 25.942}, "sites": [["Li", "4e", 0, 0.25, 0.0222], ["Li", "4e", 0, 0.25, 0.228], ["Li", "4e", 0, 0.25, 0.692], ["Ca", "4e", 0, 0.25, 0.1259], ["Cu", "4e", 0, 0.25, 0.5575], ["N", "4e", 0, 0.25, 0.3095], ["N", "4e", 0, 0.25, 0.9392]], "relaxed_in": "r²SCAN", "before_relaxation": {"source": "a calculated one, made by putting other elements into a structure from the Materials Project or the Crystallography Open Database and relaxing it with the learned potential PET-OMat", "space_group": "Imma", "cell": {"a": 3.643, "b": 3.807, "c": 26.123}, "sites": [["Li", "4e", 0, 0.25, 0.0224], ["Li", "4e", 0, 0.25, 0.2278], ["Li", "4e", 0, 0.25, 0.6934], ["Ca", "4e", 0, 0.25, 0.1261], ["Cu", "4e", 0, 0.25, 0.5561], ["N", "4e", 0, 0.25, 0.3097], ["N", "4e", 0, 0.25, 0.9391]]}}, "notes_on_the_results": {"notes": ["With a gap as narrow as this crystal's, r²SCAN can put the wrong valley lowest, as it does in Ge.", "Through its 3 N, Li1 shares edges with 2 Li and 1 Ca, and corners with 2 Li (Li–N–Li 124°) and 4 Ca. Through its 3 N, Li2 shares edges with 2 Li and 1 Ca, and corners with 8 Li (Li–N–Li 89 to 123°) and 4 Ca. Through its 2 N, Li3 shares corners with 8 Li (Li–N–Li 89 to 178°) and 4 Ca. Through its 4 N, Ca shares edges with 2 Li, and corners with 12 Li and 4 Ca (Ca–N–Ca 94 to 97°). That count leaves out Cu.", "No moments survive from a start with parallel spins.", "The band gap is indirect, from the zone-boundary point k = (0.5, 0, 0.5) to a point near k = (0.5, 0.48, 0.39). The least direct gap lies at a point near k = (0.5, 0.48, 0.11). Here k is in the reciprocal axes of the conventional cell.", "In r²SCAN, a gap as narrow as this crystal's is often half the real one, or less."]}, "run_times": {"relaxation_and_ground_state": ["r²SCAN single point, 2 runs (14 atoms): 9 s (49 k-points, spin-polarised) and 35 s (200 k-points) on 4 vCPUs.", "r²SCAN relaxation (14 atoms, 120 k-points, 6 steps): 8 s on 16 vCPUs (Intel Xeon).", "r²SCAN single point with band energies, 2 runs (14 atoms, 144 k-points): 11 s (bands at 86 k-points) and 16 s (bands at 156 k-points) on 16 vCPUs (Intel Xeon).", "r²SCAN single point with band energies (14 atoms, 144 k-points, bands at 44 k-points): 42 s on 4 vCPUs (Intel Xeon).", "Together these used 15 vCPU-minutes."]}}